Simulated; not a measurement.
{"formula": "Y3CuN", "space_group": "Cmcm", "property": "magnetic moments under pressure", "method": {"name": "r²SCAN, from cells of slightly less and more volume with the shape and atoms relaxed, at 0 K", "program": "dft", "known_error": "In our tests of r²SCAN on three strongly magnetic metals, the net moment's fall with pressure was within 12% of the measured one in two of them, but three times too small in YFe₂, and in 29 crystals whose d ln m/d ln V was 1 or more, another meta-GGA found no magnetic order in half, and typically differed by a factor of two in the rest."}, "notes": ["The remaining notes are on the crystal's structure and ground state.", "r²SCAN can give a metal moments that are too large, or that the real one lacks, and can choose the wrong order."], "caution": "Some of these results are doubtful; see the notes after them.", "values": {"log_moment_slope_with_log_volume": null, "hydrostatic_bulk_modulus_GPa": 82.4}, "structure": {"cell": {"a": 3.539, "b": 12.397, "c": 9.483}, "sites": [["Y", "4c", 0, 0.0652, 0.25], ["Y", "8f", 0, 0.3748, 0.0617], ["Cu", "4c", 0, 0.7498, 0.25], ["N", "4a", 0, 0, 0]], "relaxed_in": "r²SCAN", "starting_structure": "a calculated one from the Alexandria database"}, "ground_state": {"method": "r²SCAN", "program": "dft", "energy_above_hull_meV_per_atom": 64, "magnetic_order": "ferromagnetic", "kind_of_order_is_decided_in_this_method": false}, "notes_on_the_results": {"notes": ["With 2% less and more volume (steps of 0.02 in ln V), and the shape and atoms relaxed, in the same magnetic order, the pressure changes by +1.71 and −1.58 GPa, which is a bulk modulus of 82.4 GPa. Each 1% of volume changes a by 0.26%, b by 0.35% and c by 0.39%.", "The integral of the spin density's size, which is 0.27 μB per atom, changes by −1.08% when squeezed and by +0.76% when stretched, but some spins turn over, so no slope is given.", "The remaining notes are on the crystal's structure and ground state.", "The magnetic order is undecided, since a rougher run with opposed spins, which are slight within the atomic spheres, ended near or below parallel spins and wasn't followed up."]}, "run_times": {"this_property": ["r²SCAN relaxation in a fixed cell, 6 runs (10 atoms, 432 k-points, spin-polarised): from 27 s (3 steps) to 2.2 min (4 steps) on 16 vCPUs, summing to 6.8 min."]}}